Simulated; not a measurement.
{"formula": "ZrNi", "space_group": "Cmcm", "property": "relaxed structure and ground state", "method": {"name": "B3LYP", "program": "dft", "in_general": "The crystal is relaxed with density functional theory in a plane-wave PAW code, using B3LYP, a hybrid functional that was fitted to molecules, with a fifth of exact exchange, with spin. DFT starts from a learned potential's guess (PET-MAD or PET-OMat) where that lies near the starting structure, and from the starting structure too where the guess goes far. A few collinear magnetic orders are tried wherever a moment survives, and the relaxation keeps the starting symmetry unless such an order lowers it. All this is at 0 K, for perfectly ordered crystals, without zero-point energy, spin–orbit coupling, a Hubbard U or long-range dispersion forces. Here r²SCAN relaxes each crystal first and searches its magnetic orders. B3LYP then relaxes it again on a coarser k-mesh, and its energy is corrected to the usual mesh by the change that r²SCAN shows between the two. In HSE06, where we tested it, that leaves an error of about 2 meV per atom in an insulator, and up to 20 in a metal. Where both functionals give a crystal no moments and a gap of over 0.15 eV, and r²SCAN shows that the coarser mesh displaces its structure, that is corrected in the same way.", "caveats": ["Elemental Ni's magnetic order and energy are in doubt, since its d orbitals have several states. In our tests in HSE06, a ferromagnet of lower symmetry lay 0.05 eV per atom below the cubic one that was compared."]}, "notes": ["B3LYP began from r²SCAN's result, and ran on a coarser k-mesh. Its energy is corrected to the usual mesh by the change that r²SCAN shows between the two, which in a metal leaves it uncertain by 5 to 20 meV per atom.", "Elemental Ni's magnetic order and energy are in doubt, since its d orbitals have several states. In our tests in HSE06, a ferromagnet of lower symmetry lay 0.05 eV per atom below the cubic one that was compared."], "structure": {"cell": {"a": 3.279, "b": 10.143, "c": 4.081}, "sites": [["Zr", "4c", 0, 0.137, 0.25], ["Ni", "4c", 0, 0.4152, 0.25]], "relaxed_in": "B3LYP", "starting_structure": "a measured one from the Crystallography Open Database", "before_relaxation": {"space_group": "Cmcm", "cell": {"a": 3.268, "b": 9.937, "c": 4.101}, "sites": [["Zr", "4c", 0, 0.1391, 0.25], ["Ni", "4c", 0, 0.4183, 0.25]]}}, "values": {"volume_Å3_per_atom": 16.97, "density_g_per_cm3": 7.34, "formation_energy_eV_per_atom": -0.536, "band_gap_eV": 0.0, "magnetic_order": "none"}, "measured": ["Measured at an unlisted temperature: a = 3.268 Å, b = 9.937 Å and c = 4.101 Å (Kirkpatrick et al., Acta Crystallographica 15, 252, 1962; COD 2310219). The relaxed volume is 1.9% larger. In the measured cell, the relaxed fractional coordinates put every atom within 0.04 Å of its measured place."], "notes_on_the_results": {"notes": ["Relaxed ZrNi: space group Cmcm, 4 atoms in the primitive cell, 16.97 Å³ per atom, 7.34 g/cm³", "Neighbours: Zr has 7 Ni (4 at 2.67, 2 at 2.78 and 1 at 2.82 Å) and 8 Zr (2 at 3.28, 2 at 3.45 and 4 at 3.48 Å). Ni has 2 Ni at 2.67 Å and 7 Zr (4 at 2.67, 2 at 2.78 and 1 at 2.82 Å).", "Formation energy: −0.536 eV per atom, from hcp Zr (space group P6_3/mmc) and ferromagnetic fcc Ni (space group Fm-3m).", "Magnetism: no moments. No lower state with moments came from a search in r²SCAN, or from a start with high spins in B3LYP.", "r²SCAN had relaxed the crystal to 16.54 Å³ per atom.", "Band gap (B3LYP): none, so it is a metal."]}, "run_times": {"this_calculation": ["r²SCAN single point, 12 runs: from 4 s (4 atoms, 144 k-points, spin-polarised) to 25 s (4 atoms, 480 k-points, spin-polarised, light settings) on 4 vCPUs, summing to 2.5 min.", "r²SCAN relaxation, 2 runs (4 atoms, 6 steps): 12 s (576 k-points) and 56 s (3,300 k-points) on 4 vCPUs (Intel Xeon).", "B3LYP single point, 3 runs (4 atoms, 384 k-points): from 1.8 min to 5.2 min (spin-polarised) on 16 vCPUs, summing to 10 min.", "B3LYP relaxation (4 atoms, 384 k-points, 7 steps): 6.7 min on 16 vCPUs (AMD EPYC).", "Together these used 4.8 vCPU-hours."]}}